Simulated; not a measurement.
{"formula": "K2Co(SeO3)2", "space_group": "C2/m", "property": "band gap and magnetic moments under pressure", "method": {"name": "r²SCAN+U (U = 2.3 eV on Co), from cells of slightly less and more volume with the shape and atoms relaxed, at 0 K", "program": "dft", "known_error": "In our tests of r²SCAN on nine mostly stiff crystals without moments, the gap's dE/d ln V was on average 1.0 eV from the measured one and its dE/dP 7 meV per GPa, though a soft crystal's error per GPa can be many times that, and those tests say nothing of a magnet's slopes."}, "notes": ["The remaining notes are on the crystal's structure and ground state.", "In our tests on oxides, the gap in r²SCAN with a U missed measured ones by 0.5 eV on average, and was about as often too wide as too narrow.", "r²SCAN+U can choose the wrong magnetic order, or give one to a crystal that really has none."], "caution": "Some of these results are doubtful; see the notes after them.", "values": {"gap_slope_with_pressure_meV_per_GPa": -3.6, "gap_slope_with_log_volume_eV": 0.21, "least_direct_gap_slope_with_log_volume_eV": 0.21, "log_moment_slope_with_log_volume": -0.01, "hydrostatic_bulk_modulus_GPa": 58.1}, "structure": {"cell": {"a": 9.587, "b": 5.515, "c": 6.942, "beta": 117.13}, "sites": [["K", "4i", 0.1939, 0, 0.5824], ["Co", "2a", 0, 0, 0], ["Se", "4i", 0.3696, 0, 0.107], ["O", "4i", 0.2496, 0, 0.2266], ["O", "8j", 0.0104, 0.2579, 0.7785]], "relaxed_in": "r²SCAN+U (U = 2.3 eV on Co)", "starting_structure": "a calculated one from the Materials Project"}, "ground_state": {"method": "r²SCAN+U", "program": "dft", "energy_above_hull_meV_per_atom": 0, "band_gap_eV": 3.75, "magnetic_order": "antiferromagnetic"}, "notes_on_the_results": {"notes": ["With 2% less and more volume (steps of 0.02 in ln V), and the shape and atoms relaxed, in the same magnetic order, the pressure changes by +1.22 and −1.10 GPa, which is a bulk modulus of 58.1 GPa. Each 1% of volume changes a by 0.25%, b by 0.23% and c by 0.46%, and the angles too.", "The r²SCAN+U gap changes by −5 meV when squeezed and by +4 meV when stretched, so dE/d ln V is 0.21 eV and dE/dP is −3.6 meV per GPa.", "The gap stays direct, so the least direct gap has nearly the same slope.", "The integral of the spin density's size, which is 0.28 μB per atom, changes by +0.01% when squeezed and by −0.02% when stretched, so d ln m/d ln V is −0.01.", "A slope of under 1 eV in the volume is within the method's error, so even its sign is unsure.", "The remaining notes are on the crystal's structure and ground state.", "The crystal's structure is within 0.1 Å of space group R-3m."]}, "run_times": {"this_property": ["r²SCAN+U relaxation in a fixed cell, 9 runs (22 atoms, 144 k-points, spin-polarised): from 44 s (1 step) to 2.3 min (5 steps) on 16 vCPUs (AMD EPYC), summing to 14 min.", "r²SCAN+U single point with band energies, 3 runs (22 atoms, 144 k-points, spin-polarised): from 43 s (bands at 38 k-points) to 52 s (bands at 75 k-points) on 16 vCPUs (AMD EPYC), summing to 2.4 min.", "Together these used 4.3 vCPU-hours."]}}